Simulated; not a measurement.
{"material": "amorphous SiO₂/largely crystalline HfO₂ with an oxide layer of 75% Y and 25% Eu", "family": "dipole layers between amorphous silica and largely crystalline hafnia", "design": {"dopant": "Y", "codopant": "Eu", "share": 25}, "added_cations_1e14_per_cm2": {"Eu": 1.81, "Y": 5.44}, "method": "Learned potentials made this structure. NEP89 quenched the two films, and PET-MAD relaxed them, and then, with every mass set to 25 u, melted the middle of the stack at 5000 K, held it at 3200 K for 4.5 ps, cooled it to 1400 K in 9 ps and then to 100 K, and relaxed it. r²SCAN in VASP at 420 eV (PAW, Γ point, dipole correction) then relaxed it for up to 12 steps, towards 0.12 eV/Å. Atoms tagged 0 stayed where the potentials put them, and those tagged 2 moved as one body. A threshold shift is the vacuum step of a blank, which is the same stack with a layer of HfO₂, less this stack's. The learned potential is poor for open 4f shells, so it melted Y in place of Eu, and only the DFT relaxation tells the two apart. There Eu is trivalent, with its 4f electrons held in the core, so their levels are left out of the gap. Our DFT code has no PAW file of Eu, Gd or Yb with 4f in the core, so VASP calculated these cells. The undoped ones are our DFT code's.", "check_against_measurements": "This method missed its check: for six elements, differences between mean shifts were 0.32 V off, where 0.25 was allowed and predicting no change gives 0.44. That supports a large change's direction, and not its size. The other quantities are unchecked. No measured shift was compared for Eu. Measured with Y alone, in other stacks: −0.14 V for 0.1 nm of its oxide, and −0.22 V for 0.7 nm (Zheng et al., IEEE Transactions on Electron Devices, 2022).", "limits": "There is no silicon channel, gate metal or fixed charge, and the layer was put at the interface by hand. The potentials have no explicit long-range electrostatics. PET-MAD's energies favour large dipoles more than r²SCAN's do, so it probably exaggerates differences between layers. The slab's free faces can set its gap. The melt's height is fixed by an assumed volume for each oxide, which the added thickness mostly repeats.", "note": "This is one small glass. Its step scatters from glass to glass by 0.6 to 1.2 V, depending on the layer, so only the mean of many is a prediction. A state's shares are of its weight inside VASP's PAW spheres, and another division would give other shares.", "zero_of_the_shifts": "The blank only adds HfO₂ to HfO₂, which should shift nothing, yet its vacuum step lies 0.26 ± 0.05 V from that of the stack with no layer, for an unknown cause. So the zero of these shifts is unsure by about that much, and those from the blank were mostly more negative than the measured ones.", "threshold_shift_of_all_cells_V": {"mean": -0.601, "standard_error": 0.073, "cells": 128, "mean_from_the_stack_with_no_layer": -0.336}, "r2SCAN": {"vacuum_step_hafnia_less_silica_eV": -1.174, "slab_gap_eV": 4.301, "highest_filled_state_shares": {"O": 0.92, "Si": 0.0, "Hf": 0.06, "Y": 0.02, "Eu": 0.0}, "lowest_empty_state_shares": {"O": 0.15, "Si": 0.0, "Hf": 0.84, "Y": 0.0, "Eu": 0.0}, "threshold_shift_V": -0.241, "largest_force_left_eV_per_angstrom": 0.208, "dopants": {"Eu": {"effective_coordination_number": 4.82, "oxygen_bond_angstrom": 2.248, "share_of_its_oxygens_on_Si": 0.67, "share_of_its_oxygens_on_Hf": 0.33}, "Y": {"effective_coordination_number": 5.1, "oxygen_bond_angstrom": 2.25, "share_of_its_oxygens_on_Si": 0.44, "share_of_its_oxygens_on_Hf": 0.67}}, "Si_O_Si_bridges": 38, "oxygens_on_one_Si": 20, "O_O_bonds": 0}, "structure_from_the_learned_potentials": {"cell_angstrom": [10.5, 10.5, 29.0], "elements": "O O O O O Si Si O Si Si Si O Si Si O O O Si O Si Si O O Si Si Si O O O O O Si O O O O O O O O Si O O O Si O O O O O O O O Si O O O Si Si O Si Si Si O Si O Si O O O O O Hf O O O Hf O Hf O O O O O O O Hf O O O Hf Hf O O O O Hf O O O O O O Hf Hf O Hf O Hf O O Hf O O Hf Hf O O Hf O Hf O Hf O Hf O Hf O O Hf O Hf O O Hf O O O O O O O Hf Hf Y Y O Y Eu Y Eu O O O Y O O O Y O O O O O", "tags": "10101100000011110010110100110001001100111010000101011100101101001011011021122222121211221221222121211111111222211122211221121112221212122121121111111111111111111111", "positions_angstrom": [[0.215, 6.612, 10.902], [6.463, 9.793, 5.105], [0.056, 4.393, 12.294], [7.145, 3.904, 5.486], [7.884, 1.907, 15.53], [9.235, 0.816, 8.833], [5.062, 9.721, 5.943], [4.737, 3.018, 6.029], [2.286, 0.317, 6.022], [1.471, 7.931, 7.292], [6.609, 5.971, 8.378], [3.157, 4.156, 7.759], [1.639, 6.982, 10.225], [10.298, 3.137, 13.278], [1.333, 7.999, 8.946], [3.011, 3.267, 14.018], [5.326, 6.929, 8.004], [5.747, 4.28, 6.22], [2.385, 7.978, 11.225], [3.699, 2.698, 7.219], [0.9, 0.513, 13.776], [2.881, 0.475, 9.98], [3.79, 0.089, 5.386], [7.654, 1.689, 13.913], [8.681, 3.822, 6.054], [6.807, 9.943, 8.372], [9.759, 10.107, 9.715], [5.948, 5.177, 12.361], [4.597, 8.189, 5.833], [6.177, 4.528, 7.771], [0.676, 4.201, 8.398], [3.775, 1.796, 9.905], [8.748, 3.639, 7.674], [8.982, 10.395, 5.166], [0.634, 1.82, 12.822], [6.74, 6.048, 9.972], [1.889, 9.407, 6.734], [8.011, 6.479, 7.657], [9.783, 2.18, 9.578], [7.616, 0.863, 8.675], [2.191, 4.248, 9.035], [4.516, 2.015, 8.438], [7.881, 3.558, 17.473], [9.978, 0.842, 7.382], [9.97, 1.032, 5.766], [5.452, 10.163, 7.482], [8.366, 7.775, 5.343], [4.813, 1.871, 11.154], [2.732, 6.909, 7.039], [2.43, 0.339, 14.422], [0.962, 0.732, 5.158], [9.866, 2.57, 20.307], [2.691, 3.095, 10.074], [2.058, 3.644, 15.271], [9.45, 2.54, 5.407], [2.49, 1.681, 6.896], [8.428, 6.009, 12.054], [7.912, 9.303, 5.684], [6.893, 6.232, 11.544], [6.482, 9.306, 9.796], [9.066, 6.73, 6.398], [9.736, 5.409, 11.338], [4.341, 6.862, 6.694], [4.889, 5.607, 5.789], [6.711, 8.196, 17.144], [9.337, 5.275, 5.716], [9.74, 3.644, 8.917], [4.076, 6.909, 14.164], [0.046, 7.358, 6.728], [2.423, 5.656, 9.803], [9.188, 4.654, 10.035], [7.828, 9.237, 7.318], [9.589, 9.404, 22.355], [2.39, 8.007, 17.934], [4.738, 1.892, 16.206], [0.201, 0.654, 22.076], [6.92, 7.653, 23.446], [5.769, 2.403, 23.885], [4.329, 2.402, 22.366], [2.961, 9.395, 23.828], [9.962, 9.364, 20.236], [0.516, 5.904, 23.891], [4.929, 0.659, 18.476], [5.769, 5.907, 23.885], [10.32, 3.969, 18.246], [2.307, 5.09, 15.86], [6.921, 4.154, 23.451], [2.959, 5.898, 23.839], [4.82, 9.246, 20.296], [0.202, 4.152, 22.079], [9.586, 2.404, 22.358], [1.008, 7.804, 19.559], [2.924, 0.652, 21.88], [5.449, 4.152, 22.07], [2.96, 2.394, 23.844], [1.837, 5.987, 19.619], [9.587, 5.904, 22.354], [4.531, 2.396, 20.284], [0.517, 2.401, 23.895], [4.012, 9.433, 16.293], [9.753, 5.582, 20.246], [9.988, 0.574, 17.961], [5.312, 7.955, 18.064], [5.91, 6.47, 14.149], [6.314, 3.189, 16.265], [4.943, 3.777, 17.893], [8.564, 4.035, 19.415], [5.45, 7.65, 22.06], [4.332, 5.9, 22.365], [2.926, 7.64, 21.88], [8.208, 2.407, 23.823], [8.816, 9.455, 18.499], [7.368, 9.652, 16.978], [4.741, 6.043, 20.248], [1.669, 7.649, 23.465], [1.667, 4.149, 23.471], [8.177, 4.154, 21.866], [2.117, 9.387, 19.96], [6.28, 7.494, 19.92], [8.177, 0.658, 21.866], [6.918, 0.654, 23.449], [10.376, 8.302, 17.912], [3.726, 9.415, 18.58], [8.208, 9.404, 23.816], [3.484, 2.164, 17.992], [5.902, 4.703, 15.075], [6.134, 0.808, 20.046], [2.924, 4.141, 21.887], [0.518, 9.401, 23.892], [4.334, 9.4, 22.357], [2.397, 0.398, 17.946], [1.669, 0.65, 23.467], [2.073, 2.687, 19.359], [0.205, 7.654, 22.071], [5.466, 4.187, 19.786], [5.769, 9.404, 23.879], [8.209, 5.907, 23.818], [7.015, 2.625, 19.812], [8.179, 7.651, 21.864], [7.056, 5.432, 19.65], [7.23, 9.637, 19.795], [5.447, 0.654, 22.064], [0.958, 4.3, 19.901], [4.315, 0.332, 15.024], [6.286, 9.874, 11.848], [9.838, 2.41, 16.686], [1.739, 8.085, 15.154], [1.115, 9.607, 16.55], [1.18, 9.906, 10.514], [3.184, 6.914, 16.254], [2.762, 8.542, 13.341], [7.7, 7.562, 18.317], [7.756, 0.335, 13.081], [6.05, 2.122, 13.896], [4.722, 3.359, 12.758], [10.498, 0.524, 15.109], [6.474, 7.602, 12.342], [0.922, 9.79, 12.712], [0.913, 0.773, 19.822], [2.046, 2.582, 16.512], [8.707, 2.827, 13.304], [4.703, 9.779, 13.354], [0.388, 3.505, 14.78], [6.533, 7.441, 15.738]]}, "structure_after_r2SCAN": {"cell_angstrom": [10.5, 10.5, 29.0], "elements": "O O O O O Si Si O Si Si Si O Si Si O O O Si O Si Si O O Si Si Si O O O O O Si O O O O O O O O Si O O O Si O O O O O O O O Si O O O Si Si O Si Si Si O Si O Si O O O O O Hf O O O Hf O Hf O O O O O O O Hf O O O Hf Hf O O O O Hf O O O O O O Hf Hf O Hf O Hf O O Hf O O Hf Hf O O Hf O Hf O Hf O Hf O Hf O O Hf O Hf O O Hf O O O O O O O Hf Hf Y Y O Y Eu Y Eu O O O Y O O O Y O O O O O", "tags": "10101100000011110010110100110001001100111010000101011100101101001011011021122222121211221221222121211111111222211122211221121112221212122121121111111111111111111111", "positions_angstrom": [[0.199, 6.63, 10.844], [6.463, 9.793, 5.105], [0.065, 4.434, 12.278], [7.145, 3.904, 5.486], [7.898, 1.938, 15.572], [9.22, 0.814, 8.828], [5.062, 9.721, 5.943], [4.737, 3.018, 6.029], [2.286, 0.317, 6.022], [1.471, 7.931, 7.292], [6.609, 5.971, 8.378], [3.157, 4.156, 7.759], [1.64, 6.993, 10.206], [10.311, 3.196, 13.282], [1.343, 8.015, 8.934], [2.966, 3.515, 14.015], [5.326, 6.929, 8.004], [5.747, 4.28, 6.22], [2.385, 7.978, 11.214], [3.699, 2.698, 7.219], [1.066, 0.635, 13.761], [2.992, 0.479, 10.056], [3.79, 0.089, 5.386], [7.703, 1.673, 13.96], [8.681, 3.822, 6.054], [6.807, 9.943, 8.372], [9.708, 10.084, 9.702], [5.956, 5.185, 12.35], [4.597, 8.189, 5.833], [6.177, 4.528, 7.771], [0.676, 4.201, 8.398], [3.8, 1.853, 9.931], [8.748, 3.639, 7.674], [8.982, 10.395, 5.166], [0.713, 1.929, 12.818], [6.752, 6.062, 9.97], [1.889, 9.407, 6.734], [8.011, 6.479, 7.657], [9.794, 2.169, 9.572], [7.604, 0.875, 8.656], [2.184, 4.25, 9.026], [4.516, 2.015, 8.438], [7.837, 3.674, 17.438], [9.978, 0.842, 7.382], [9.97, 1.032, 5.766], [5.452, 10.163, 7.482], [8.366, 7.775, 5.343], [4.817, 2.075, 11.167], [2.732, 6.909, 7.039], [2.643, 0.499, 14.276], [0.962, 0.732, 5.158], [9.793, 2.679, 20.246], [2.632, 3.072, 10.034], [2.009, 3.825, 15.274], [9.45, 2.54, 5.407], [2.49, 1.681, 6.896], [8.442, 6.009, 12.046], [7.912, 9.303, 5.684], [6.91, 6.222, 11.539], [6.512, 9.295, 9.798], [9.066, 6.73, 6.398], [9.743, 5.424, 11.311], [4.341, 6.862, 6.694], [4.889, 5.607, 5.789], [6.699, 8.196, 17.135], [9.337, 5.275, 5.716], [9.743, 3.637, 8.914], [4.132, 6.886, 14.193], [0.046, 7.358, 6.728], [2.421, 5.663, 9.79], [9.18, 4.64, 10.032], [7.828, 9.237, 7.318], [9.483, 9.501, 22.278], [2.367, 8.113, 17.91], [4.702, 1.958, 16.174], [0.096, 0.751, 21.999], [6.815, 7.75, 23.369], [5.663, 2.5, 23.808], [4.224, 2.499, 22.289], [2.855, 9.492, 23.751], [9.907, 9.441, 20.179], [0.411, 6.001, 23.814], [4.892, 0.761, 18.435], [5.664, 6.004, 23.808], [10.262, 4.084, 18.209], [2.192, 5.262, 15.913], [6.815, 4.251, 23.374], [2.854, 5.995, 23.762], [4.778, 9.348, 20.243], [0.097, 4.249, 22.002], [9.48, 2.501, 22.281], [0.976, 7.909, 19.525], [2.818, 0.749, 21.803], [5.344, 4.249, 21.992], [2.855, 2.491, 23.767], [1.748, 6.083, 19.588], [9.482, 6.001, 22.277], [4.454, 2.503, 20.219], [0.412, 2.498, 23.818], [4.087, 9.497, 16.266], [9.671, 5.667, 20.197], [9.944, 0.644, 17.916], [5.287, 8.006, 18.046], [5.951, 6.45, 14.145], [6.301, 3.22, 16.269], [4.908, 3.854, 17.838], [8.496, 4.146, 19.353], [5.345, 7.747, 21.983], [4.226, 5.997, 22.288], [2.821, 7.737, 21.803], [8.102, 2.504, 23.746], [8.78, 9.538, 18.449], [7.361, 9.638, 16.871], [4.672, 6.129, 20.19], [1.563, 7.746, 23.388], [1.562, 4.246, 23.394], [8.071, 4.251, 21.789], [2.078, 9.501, 19.894], [6.216, 7.538, 19.9], [8.071, 0.755, 21.789], [6.812, 0.751, 23.372], [10.334, 8.373, 17.883], [3.713, 9.524, 18.523], [8.102, 9.501, 23.739], [3.432, 2.253, 17.938], [5.931, 4.628, 14.962], [6.078, 0.92, 20.008], [2.819, 4.238, 21.81], [0.412, 9.498, 23.815], [4.228, 9.497, 22.28], [2.373, 0.492, 17.876], [1.564, 0.747, 23.39], [2.0, 2.79, 19.286], [0.099, 7.751, 21.994], [5.401, 4.271, 19.735], [5.664, 9.501, 23.802], [8.103, 6.004, 23.741], [6.938, 2.736, 19.756], [8.073, 7.748, 21.787], [6.973, 5.53, 19.603], [7.197, 9.812, 19.688], [5.342, 0.751, 21.987], [0.887, 4.39, 19.861], [4.48, 0.371, 14.99], [6.467, 9.826, 11.875], [9.864, 2.514, 16.68], [1.818, 8.207, 15.144], [1.072, 9.644, 16.543], [1.187, 9.97, 10.527], [3.22, 7.011, 16.272], [2.885, 8.598, 13.306], [7.678, 7.638, 18.353], [7.888, 0.316, 13.147], [6.064, 1.996, 13.924], [4.758, 3.398, 12.875], [10.677, 0.653, 15.107], [6.517, 7.587, 12.365], [0.99, 9.875, 12.739], [0.871, 0.867, 19.772], [2.029, 2.738, 16.492], [8.725, 2.837, 13.333], [4.889, 9.752, 13.36], [0.353, 3.63, 14.78], [6.536, 7.328, 15.79]]}, "run_times": ["melt and quench of 2 cells with the learned potential PET-MAD, 64 runs (164 atoms): 2,312 to 5,777 s each on 4 vCPUs (AMD EPYC, Intel Xeon).", "r²SCAN relaxation in VASP, 128 runs (164 atoms): 1,114 to 4,416 s each on 16 vCPUs (AMD EPYC, Intel Xeon).", "HSE06 single point in VASP, 4 runs (164 atoms): 1,417 to 2,151 s each on 16 vCPUs (AMD EPYC)."]}